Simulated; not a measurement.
{"formula": "Na2Sc2Sb2O", "space_group": "I4/mmm", "property": "electric field gradients and quadrupole couplings", "method": {"name": "r²SCAN", "program": "dft", "known_error": "In our tests on 74 crystals, 83 quadrupole couplings of various elements lay typically 10% from the measured ones, and within 25% four times in five, though small ones can be far off."}, "notes": ["The gradients are for atoms at rest. Vzz is the tensor's principal value of largest size. A coupling is the size of eQVzz/h, for the isotope's tabulated quadrupole moment Q (Stone, IAEA, INDC(NDS)-0833, 2021).", "Spin–orbit coupling is left out, which can move the gradients at and beside Sb. In our tests it moved some heavy elements' by next to nothing, and Bi's in Bi₂Se₃ by over half."], "caution": "Some of these results are doubtful; see the notes after them.", "structure": {"cell": {"a": 4.4, "c": 16.301}, "sites": [["Na", "4e", 0, 0, 0.1773], ["Sc", "4c", 0, 0.5, 0], ["Sb", "4e", 0, 0, 0.3752], ["O", "2a", 0, 0, 0]], "relaxed_in": "r²SCAN", "starting_structure": "a calculated one, made by putting other elements into a structure from the Materials Project or the Crystallography Open Database and relaxing it with the learned potential PET-OMat"}, "values": {"sites": {"Na": {"Vzz_1e21_V_per_m2": 0.06, "asymmetry": 0.0, "isotope": "23Na", "quadrupole_coupling_size_MHz": 0.154, "highest_NQR_line_MHz": 0.077}, "Sc": {"Vzz_1e21_V_per_m2": -2.78, "asymmetry": 0.7, "isotope": "45Sc", "quadrupole_coupling_size_MHz": 14.8, "highest_NQR_line_MHz": 3.01}, "Sb": {"Vzz_1e21_V_per_m2": -0.87, "asymmetry": 0.0, "Vzz_axis": "along c (towards a neighbouring Na)", "isotope": "121Sb", "quadrupole_coupling_size_MHz": 11.4, "highest_NQR_line_MHz": 3.41}, "O": {"Vzz_1e21_V_per_m2": -2.21, "asymmetry": 0.0, "isotope": "17O", "quadrupole_coupling_size_MHz": 1.37, "highest_NQR_line_MHz": 0.41}}}, "ground_state": {"method": "r²SCAN", "program": "dft", "energy_above_hull_meV_per_atom": 20, "magnetic_order": "none"}, "notes_on_the_results": {"notes": ["At Sb, a coarser mesh of k-points changes the gradient by 10%.", "By Löwdin's projections, Sb's p orbital along the axis of Vzz holds 1.44 electrons, and the two across it 1.43 each on average. These counts move charge from anions to cations, so they compare only between sites with like neighbours, and to about 0.03 electron. In our tests an imbalance of under 0.2 electron followed the gradient poorly.", "At Na, Sc and O, a coarser mesh of k-points may change the gradient by up to a quarter, or by 0.04 × 10²¹ V/m² where it is small.", "The remaining notes are on the crystal's structure and ground state.", "The ground state's bands, in r²SCAN, touch or overlap only slightly, and that functional can close a real gap."]}, "run_times": {"this_property": ["r²SCAN single point with electric field gradients (7 atoms, 2,700 k-points): 7 s on 16 vCPUs (Intel Xeon).", "r²SCAN single point with electric field gradients (7 atoms, 1,200 k-points): 27 s on 4 vCPUs (Intel Xeon).", "r²SCAN single point (7 atoms, 576 k-points): 20 s on 4 vCPUs (Intel Xeon).", "Together these used 5.0 vCPU-minutes."]}}